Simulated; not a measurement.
{"formula": "AuGaSe2", "space_group": "C2", "property": "orbital make-up of the electronic states", "method": {"name": "r²SCAN+rVV10, with Löwdin's projections of the states", "program": "our DFT code", "known_error": "In our tests on 61 crystals, our DFT code and VASP agreed within 0.05 eV on a centre and 1 point on a share nine times in ten, but another choice of orbitals often changes a share by 10 to 60% of itself, and typically moves a centre by 0.1 eV, or by 0.3 for an early metal's d and 0.7 for a metal's p."}, "notes": ["Our DFT code projects the states on free atoms' orbitals, made orthogonal by Löwdin's method, and our own script averages over energy, so counts and shares are approximate.", "A shell's centre is the mean energy of the middle 80% of its filled states, over all its element's atoms, and its marks are the means around their 10% and 90% points. Its count includes its share of the bonds, so a formally empty shell has one too.", "Energies are from the valence-band top, and states are counted down to −12 eV, or −17 for Ga 4s, Ga 4p and Se 4p. A shell may have gaps between its marks, so its centre is a mean and needn't be a level. Weight in a distant band can pull a mark far out, and the centre too.", "The shares of the highest filled and the lowest empty state are means over any states that are degenerate with them. Those within 0.3 eV can differ, since a flatter band nearby can outweigh that state.", "The rest of the states lies in shells that aren't named, such as most elements' outer s, or in no orbital, as between the atoms. Most metals' empty p shells aren't projected on, so their neighbours' counts and shares take in part of that weight.", "These states are calculated without spin–orbit coupling, which would split Au 5d and Se 4p.", "The remaining notes are on the crystal's structure and ground state.", "The gap in r²SCAN+rVV10 is typically 20 to 30% too narrow, by our tests."], "caution": "The crystal's structure or ground state is in some doubt; see the notes after the results.", "values": {"filled_shells": {"Au 5d": {"electrons_per_atom": 9.6, "centre_eV": -3.42, "lower_mark_eV": -5.0, "upper_mark_eV": -1.6}, "Ga 4s": {"electrons_per_atom": 1.1, "centre_eV": -7.2, "lower_mark_eV": -13.9, "upper_mark_eV": -3.0}, "Ga 4p": {"electrons_per_atom": 1.7, "centre_eV": null, "lower_mark_eV": null, "upper_mark_eV": -1.6}, "Se 4p": {"electrons_per_atom": 4.4, "centre_eV": -3.07, "lower_mark_eV": -6.2, "upper_mark_eV": -1.0}}, "shares_within_0.3_eV_of_the_valence_band_top_percent": {"Se 4p": 43, "Au 5d": 33, "Ga 4p": 4, "Ga 4s": 2, "the rest": 18}, "shares_within_0.3_eV_of_the_conduction_band_bottom_percent": {"Se 4p": 36, "Ga 4s": 27, "Ga 4p": 9, "Au 5d": 6, "the rest": 22}, "shares_of_the_highest_filled_state_percent": {"Se 4p": 40, "Au 5d": 31, "Ga 4p": 4, "Ga 4s": 3, "the rest": 22}, "shares_of_the_lowest_empty_state_percent": {"Se 4p": 31, "Ga 4s": 16, "Au 5d": 13, "Ga 4p": 2, "the rest": 38}}, "structure": {"cell": {"a": 11.669, "b": 6.459, "c": 6.272, "beta": 121.1}, "sites": [["Au", "4c", 0.1352, 0, 0.215], ["Ga", "4c", 0.1379, 0.3879, 0.0071], ["Se", "4c", 0.094, 0.3368, 0.3508], ["Se", "4c", 0.1515, 0.7601, 0.926]], "relaxed_in": "r²SCAN+rVV10", "starting_structure": "a calculated one from the Alexandria database"}, "ground_state": {"method": "r²SCAN+rVV10", "program": "our DFT code", "energy_above_hull_meV_per_atom": 136, "magnetic_order": "none"}, "notes_on_the_results": {"notes": ["Part of Ga 4p lies far down, among the s bands, which pull its lower mark down to −13.5 eV, and can pull its centre too, which comes out at −6.03 eV, so neither is given as a value.", "The remaining notes are on the crystal's structure and ground state.", "The crystal's relaxation moved far from the starting structure.", "Another structure of this formula, one from OQMD in space group P4_2/m, lies 55 meV per atom below the crystal."]}, "run_times": {"this_property": ["Our DFT code, r²SCAN+rVV10 single point with density of states (8 atoms, 5×5×5 k-mesh, 11×11×11 k-mesh for the density of states): 80 s on 16 vCPUs (Intel Xeon)."]}}